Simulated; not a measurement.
{"material": "Gd on BAs(110)", "family": "semiconductors under one contact", "design": {"semiconductor": "BAs", "face": "(110)", "contact": "Gd"}, "name": "Gd on BAs(110)", "semiconductor": "BAs", "semiconductor_face": "(110)", "contact": "Gd", "contact_structure": "hcp", "contact_space_group": "P6_3/mmc", "spin": "none, so any magnetic order is left out", "terminating_element": null, "segregated_element": null, "method": "Periodic cells of alternating semiconductor and contact, each with two interfaces and its own orientation of the contact, which takes the strain. The learned potential PET-MAD chose each cell's endings and arrangement. Our DFT code then relaxed all but the semiconductor's middle in r²SCAN (PAW, 480 eV). A barrier joins r²SCAN's Fermi level to the bulk's HSE06 band edges through the electrostatic potential in that middle, with spin–orbit coupling in the valence edge. It and the interface energy are means of the cell's two interfaces. The interface energy is against the bulk semiconductor and the strained contact, whose strain energy is the learned potential's, at the chemical potentials given, which are in the middle of any range that is left free, and against the pure element for any added atoms. That with no reservoir has each cell at the potentials that favour it least, of those that the two crystals allow. A relaxation has settled once its forces are under 0.12 eV/Å and the next step promises under 0.03 eV, or once they are under 0.35 eV/Å and two steps have gained under 0.03 eV.", "check_against_measurements": {"summary": "The calculated electron barriers were compared with 84 published values, for cleanly laid metals and a few silicides on 16 semiconductors, and their difference between two semiconductors under one contact was 0.42 eV off (root mean square), or 0.38 eV without two partly finished cases. Diamond, SiC, GaN and ZnO were then set aside, as their barriers had been 0.6 to 1.2 eV off in separate checks of changing the contact, and on the other eleven it was 0.30 eV off, against 0.58 eV for predicting none, with barriers that were 0.16 eV too low on average, and nearly 0.4 eV on ZnS, ZnTe and CdTe. The difference between two contacts on one III–V crystal was worse than predicting none, and so was that between two nitrides or other such compounds on Si or Ge. On Ge, counting a later comparison, six of the seven contacts that were calculated under 0.35 eV measure 0.49 to 0.60. The ordered alloys, InAs, GaSb, AlSb, AlP, BP, BAs, BeTe, CdSe, the polar faces of CdS, compound contacts on any of these but Si and Ge, hole barriers, interface energies and the effect of changing the face are unchecked.", "properties": {"electron barrier": {"bar": "missed, with an error in a change of 0.42 eV, against a bar of 0.40 and 1.50 for predicting no change, once two partly finished cases are counted", "least_change_taken_as_resolved": "0.45 eV"}}, "failed": {"a barrier's change between two contacts on one III–V crystal": "an error in a change of 0.22 eV, against a bar of 0.40 and 0.17 for predicting no change", "a barrier's change between two nitrides or other such compounds on Si or Ge": "an error in a change of 0.36 eV, against a bar of 0.40 and 0.26 for predicting no change"}}, "known_limit": "Where our DFT code holds a lanthanide's 4f shell in the core, it uses pslibrary's PAW files with an added f projector. That projector was set by agreement with VASP, so a repeat in VASP isn't wholly independent.", "notes": ["arsenic's chemical potential is against its layers as r²SCAN relaxed them, which lie much further apart than in grey arsenic", "the 4f electrons of Gd are held in the core, as for a trivalent atom", "every interface is clean and at 0 K; the search lets the outer 3 to 4 Å of each crystal mix, which for a reactive metal can take up most or all of the contact, as that may be only 11 Å thick", "the search is short and can miss the lowest arrangement, and the barriers have no image lowering or band bending", "the k-mesh is shifted to leave out the zone's centre, so states at a band's very edge aren't sampled; a negative barrier means that the Fermi level lies in the band, and its size is rough", "VASP supplied the band edges' small steps from the k-mesh to the true extrema, and the spin–orbit shift", "the learned potential was given Y in place of Gd"], "caution": "Some of these results are doubtful; see the notes after them.", "electron_barrier_eV": 1.41, "hole_barrier_eV": 0.35, "hse06_band_gap_eV": 1.76, "interface_energy_J_per_m2": -2.65, "interface_energy_with_no_reservoir_J_per_m2": -2.57, "values_are": "means over the cells", "cells_without_a_result": 0, "barrier_standard_error_eV": 0.1, "barrier_standard_error_is": "from the 0.14 eV by which such a contact's cells usually scatter", "chemical_potentials_against_the_elements_eV": {"B": -0.1, "As": -0.1, "Gd": 0.0}, "cells": [{"contact_face": "(0001)", "contact_strains_percent": [6.5, 4.4], "area_angstrom2": 64.8, "formula": "As48B42Gd30", "electron_barrier_eV": 1.45, "hole_barrier_eV": 0.31, "interface_energy_J_per_m2": -2.79, "rough_electron_barriers_at_the_semiconductors_upper_and_lower_faces_from_the_field_in_its_middle_eV": [1.54, 1.35], "depth_of_the_deepest_atom_whose_bonding_differs_from_the_bulks_angstrom": 3.5, "k_mesh": [4, 4, 1], "largest_force_eV_per_angstrom": 0.036, "relaxation_settled": true, "thickest_mixed_layer_angstrom": 5.3, "contact_atoms": 30, "contact_atoms_over_3.6_angstrom_from_the_semiconductors": 4, "structure_from_the_learned_potential": {"lattice_angstrom": [[-6.769, 0.0, 0.0], [-3.384, -9.573, 0.0], [-1.552, -0.141, 35.186]], "species": ["As", "Gd", "Gd", "Gd", "Gd", "Gd", "As", "As", "B", "As", "As", "Gd", "Gd", "Gd", "Gd", "Gd", "B", "As", "As", "As", "As", "B", "B", "B", "As", "As", "B", "As", "B", "As", "B", "B", "B", "As", "B", "As", "B", "As", "B", "As", "B", "As", "B", "As", "B", "As", "B", "As", "B", "As", "B", "As", "B", "As", "B", "As", "B", "As", "B", "As", "B", "As", "B", "As", "B", "As", "B", "As", "B", "As", "B", "As", "B", "As", "B", "As", "B", "As", "B", "As", "B", "As", "B", "As", "B", "As", "B", "As", "B", "B", "As", "B", "B", "As", "As", "As", "Gd", "Gd", "Gd", "Gd", "Gd", "As", "As", "B", "Gd", "Gd", "Gd", "Gd", "Gd", "As", "Gd", "Gd", "Gd", "Gd", "Gd", "Gd", "Gd", "Gd", "Gd", "Gd"], "cartesian_positions_angstrom": [[-3.694, -3.2, -15.684], [-4.777, -8.988, -14.126], [-4.841, -1.313, -13.976], [-8.312, -7.024, -13.893], [-1.473, -3.462, -13.938], [-4.63, -5.18, -13.922], [-2.48, -1.344, -12.394], [-5.907, -7.078, -12.375], [-2.55, -5.23, -12.383], [-5.949, -3.283, -12.299], [-9.436, -9.045, -12.236], [-7.324, -5.229, -10.775], [-7.037, -9.002, -10.782], [-3.569, -3.384, -10.787], [-3.649, -6.95, -10.6], [-7.106, -1.466, -10.451], [-3.395, -4.816, -8.587], [-1.664, -3.571, -8.52], [-5.113, -8.401, -8.507], [-5.146, -3.542, -8.474], [-8.469, -8.288, -8.46], [-3.404, -0.063, -8.404], [-3.359, -9.489, -8.404], [-6.75, -4.777, -8.325], [-3.39, -5.958, -6.849], [-6.753, -1.177, -6.799], [-5.081, -7.17, -6.778], [-3.392, -1.207, -6.766], [-1.682, -2.368, -6.778], [-6.764, -5.985, -6.749], [-8.454, -7.147, -6.742], [-5.074, -2.389, -6.74], [-6.763, -4.785, -5.054], [-8.464, -8.37, -5.074], [-3.386, -4.781, -5.099], [-5.07, -8.371, -5.085], [-3.382, 0.004, -5.071], [-5.077, -3.588, -5.07], [-6.768, 0.004, -5.069], [-1.685, -3.587, -5.09], [-5.077, -2.393, -3.384], [-6.769, -5.983, -3.384], [-1.692, -2.393, -3.384], [-3.384, -5.983, -3.384], [-5.077, -7.18, -3.384], [-3.384, -1.197, -3.384], [-8.461, -7.18, -3.384], [-6.769, -1.197, -3.384], [-3.384, 0.0, -1.692], [-5.077, -3.59, -1.692], [-6.769, 0.0, -1.692], [-1.692, -3.59, -1.692], [-3.384, -4.786, -1.692], [-5.077, -8.376, -1.692], [-6.769, -4.786, -1.692], [-8.461, -8.376, -1.692], [-5.077, -7.18, 0.0], [-3.384, -1.197, 0.0], [-8.461, -7.18, 0.0], [-6.769, -1.197, 0.0], [-1.692, -2.393, 0.0], [-3.384, -5.983, 0.0], [-5.077, -2.393, 0.0], [-6.769, -5.983, 0.0], [-3.384, -4.786, 1.692], [-5.077, -8.376, 1.692], [-6.769, -4.786, 1.692], [-8.461, -8.376, 1.692], [-6.769, 0.0, 1.692], [-1.692, -3.59, 1.692], [-3.384, 0.0, 1.692], [-5.077, -3.59, 1.692], [-1.692, -2.393, 3.384], [-3.384, -5.983, 3.384], [-5.077, -2.393, 3.384], [-6.769, -5.983, 3.384], [-8.461, -7.18, 3.384], [-6.769, -1.197, 3.384], [-5.077, -7.18, 3.384], [-3.384, -1.197, 3.384], [-6.776, 0.016, 5.086], [-1.703, -3.599, 5.097], [-3.373, 0.004, 5.075], [-5.081, -3.596, 5.052], [-6.767, -4.763, 5.041], [-8.451, -8.35, 5.168], [-3.398, -4.783, 5.07], [-5.078, -8.391, 5.067], [-5.096, -2.329, 6.594], [-5.078, -7.216, 6.665], [-6.714, -5.902, 6.759], [-8.427, -7.081, 6.875], [-1.704, -2.525, 6.827], [-3.418, -1.215, 6.789], [-3.462, -5.945, 6.82], [-6.805, -1.229, 6.812], [-8.635, -9.058, 8.63], [-5.393, -3.464, 8.862], [-8.514, -5.093, 8.947], [-5.327, -6.913, 9.112], [-1.844, -1.443, 9.116], [-2.938, -7.128, 10.536], [-6.506, -9.011, 10.568], [-6.391, -5.068, 10.57], [-7.503, -3.351, 12.083], [-4.284, -1.487, 12.087], [-4.334, -5.144, 12.091], [-4.14, -9.075, 12.157], [-7.445, -6.869, 12.148], [-2.013, -1.432, 13.699], [-2.999, -7.145, 15.141], [-6.425, -5.219, 15.228], [-3.137, -3.485, 15.166], [-6.383, -1.381, 15.168], [-6.42, -8.857, 15.189], [-7.625, -7.116, 18.099], [-4.165, -5.434, 18.006], [-7.628, -3.29, 18.018], [-4.119, -1.282, 17.984], [-4.181, -9.016, 18.059]]}, "structure_relaxed_in_r2scan": {"lattice_angstrom": [[-6.769, 0.0, 0.0], [-3.384, -9.573, 0.0], [-1.506, 0.148, 35.442]], "species": ["As", "Gd", "Gd", "Gd", "Gd", "Gd", "As", "As", "B", "As", "As", "Gd", "Gd", "Gd", "Gd", "Gd", "B", "As", "As", "As", "As", "B", "B", "B", "As", "As", "B", "As", "B", "As", "B", "B", "B", "As", "B", "As", "B", "As", "B", "As", "B", "As", "B", "As", "B", "As", "B", "As", "B", "As", "B", "As", "B", "As", "B", "As", "B", "As", "B", "As", "B", "As", "B", "As", "B", "As", "B", "As", "B", "As", "B", "As", "B", "As", "B", "As", "B", "As", "B", "As", "B", "As", "B", "As", "B", "As", "B", "As", "B", "B", "As", "B", "B", "As", "As", "As", "Gd", "Gd", "Gd", "Gd", "Gd", "As", "As", "B", "Gd", "Gd", "Gd", "Gd", "Gd", "As", "Gd", "Gd", "Gd", "Gd", "Gd", "Gd", "Gd", "Gd", "Gd", "Gd"], "cartesian_positions_angstrom": [[-3.736, -3.318, -15.805], [-4.888, -9.057, -14.23], [-4.924, -1.441, -14.048], [-8.342, -7.099, -13.965], [-1.515, -3.524, -13.999], [-4.696, -5.261, -13.926], [-2.572, -1.404, -12.466], [-5.972, -7.166, -12.374], [-2.598, -5.294, -12.435], [-6.038, -3.367, -12.295], [-9.51, -9.111, -12.344], [-7.436, -5.329, -10.739], [-7.163, -9.097, -10.82], [-3.627, -3.458, -10.85], [-3.673, -7.054, -10.632], [-7.252, -1.495, -10.505], [-3.37, -4.844, -8.582], [-1.696, -3.57, -8.517], [-5.119, -8.389, -8.495], [-5.14, -3.561, -8.49], [-8.457, -8.263, -8.446], [-3.368, -0.042, -8.399], [-3.332, -9.472, -8.489], [-6.77, -4.718, -8.265], [-3.379, -5.961, -6.825], [-6.744, -1.159, -6.827], [-5.069, -7.166, -6.768], [-3.389, -1.206, -6.775], [-1.67, -2.358, -6.778], [-6.759, -5.992, -6.735], [-8.448, -7.146, -6.728], [-5.078, -2.383, -6.75], [-6.759, -4.773, -5.05], [-8.461, -8.375, -5.072], [-3.384, -4.78, -5.097], [-5.068, -8.378, -5.089], [-3.382, -0.002, -5.068], [-5.074, -3.583, -5.076], [-6.764, 0.001, -5.083], [-1.682, -3.58, -5.093], [-5.077, -2.393, -3.384], [-6.769, -5.983, -3.384], [-1.692, -2.393, -3.384], [-3.384, -5.983, -3.384], [-5.077, -7.18, -3.384], [-3.384, -1.197, -3.384], [-8.461, -7.18, -3.384], [-6.769, -1.197, -3.384], [-3.384, 0.0, -1.692], [-5.077, -3.59, -1.692], [-6.769, 0.0, -1.692], [-1.692, -3.59, -1.692], [-3.384, -4.786, -1.692], [-5.077, -8.376, -1.692], [-6.769, -4.786, -1.692], [-8.461, -8.376, -1.692], [-5.077, -7.18, 0.0], [-3.384, -1.197, 0.0], [-8.461, -7.18, 0.0], [-6.769, -1.197, 0.0], [-1.692, -2.393, 0.0], [-3.384, -5.983, 0.0], [-5.077, -2.393, 0.0], [-6.769, -5.983, 0.0], [-3.384, -4.786, 1.692], [-5.077, -8.376, 1.692], [-6.769, -4.786, 1.692], [-8.461, -8.376, 1.692], [-6.769, 0.0, 1.692], [-1.692, -3.59, 1.692], [-3.384, 0.0, 1.692], [-5.077, -3.59, 1.692], [-1.692, -2.393, 3.384], [-3.384, -5.983, 3.384], [-5.077, -2.393, 3.384], [-6.769, -5.983, 3.384], [-8.461, -7.18, 3.384], [-6.769, -1.197, 3.384], [-5.077, -7.18, 3.384], [-3.384, -1.197, 3.384], [-6.755, -0.001, 5.097], [-1.701, -3.59, 5.115], [-3.399, -0.012, 5.098], [-5.078, -3.619, 5.013], [-6.762, -4.767, 5.024], [-8.454, -8.34, 5.158], [-3.396, -4.791, 5.059], [-5.078, -8.412, 5.087], [-5.106, -2.463, 6.619], [-5.059, -7.258, 6.71], [-6.714, -5.913, 6.714], [-8.419, -7.046, 6.862], [-1.705, -2.547, 6.915], [-3.463, -1.258, 6.83], [-3.444, -5.94, 6.794], [-6.754, -1.257, 6.817], [-8.634, -8.852, 8.673], [-5.2, -2.971, 9.069], [-8.446, -4.896, 8.85], [-5.314, -6.642, 9.111], [-1.753, -1.156, 9.079], [-2.949, -6.879, 10.561], [-6.486, -8.776, 10.573], [-6.407, -4.833, 10.633], [-7.538, -3.104, 12.117], [-4.282, -1.239, 12.096], [-4.341, -4.929, 12.182], [-4.139, -8.835, 12.278], [-7.452, -6.652, 12.204], [-2.089, -1.211, 13.822], [-2.925, -7.028, 15.331], [-6.421, -5.033, 15.324], [-3.076, -3.389, 15.259], [-6.34, -1.235, 15.233], [-6.296, -8.604, 15.423], [-7.64, -6.946, 18.245], [-4.276, -5.367, 18.095], [-7.639, -3.205, 18.095], [-4.046, -1.122, 18.125], [-4.064, -8.946, 18.196]]}}, {"contact_face": "(10-10)", "contact_strains_percent": [6.5, -2.6], "area_angstrom2": 64.8, "formula": "As52B46Gd28", "electron_barrier_eV": 1.38, "hole_barrier_eV": 0.38, "interface_energy_J_per_m2": -2.51, "rough_electron_barriers_at_the_semiconductors_upper_and_lower_faces_from_the_field_in_its_middle_eV": [1.44, 1.31], "depth_of_the_deepest_atom_whose_bonding_differs_from_the_bulks_angstrom": 3.5, "k_mesh": [4, 4, 1], "largest_force_eV_per_angstrom": 0.097, "relaxation_settled": true, "thickest_mixed_layer_angstrom": 4.8, "contact_atoms": 28, "contact_atoms_over_3.6_angstrom_from_the_semiconductors": 1, "structure_from_the_learned_potential": {"lattice_angstrom": [[6.769, 0.0, 0.0], [0.0, 9.573, 0.0], [-0.967, -4.267, 35.101]], "species": ["Gd", "Gd", "Gd", "As", "As", "Gd", "Gd", "As", "B", "B", "Gd", "Gd", "Gd", "B", "As", "Gd", "Gd", "B", "B", "As", "B", "As", "As", "As", "As", "B", "As", "B", "B", "As", "B", "B", "As", "B", "As", "B", "As", "B", "As", "B", "As", "B", "As", "B", "As", "B", "As", "B", "As", "B", "As", "B", "As", "B", "As", "B", "As", "B", "As", "B", "As", "B", "As", "B", "As", "B", "As", "B", "As", "B", "As", "B", "As", "B", "As", "B", "As", "B", "As", "B", "As", "B", "As", "B", "As", "B", "As", "B", "As", "B", "As", "B", "As", "B", "As", "B", "B", "As", "As", "As", "As", "B", "B", "Gd", "Gd", "As", "Gd", "Gd", "As", "As", "Gd", "As", "Gd", "Gd", "Gd", "Gd", "As", "Gd", "Gd", "Gd", "Gd", "Gd", "Gd", "Gd", "Gd", "Gd"], "cartesian_positions_angstrom": [[0.33, 5.892, -15.769], [2.797, 2.986, -14.835], [5.805, 8.758, -13.889], [0.731, 1.399, -13.777], [1.218, 6.793, -13.227], [6.049, 4.568, -12.722], [2.718, 9.128, -12.761], [3.746, 2.871, -12.154], [4.598, 7.122, -12.311], [4.756, 8.479, -11.47], [2.931, 5.44, -11.105], [1.204, 2.17, -11.06], [6.68, 7.105, -10.512], [0.098, 4.366, -10.406], [5.696, 0.241, -10.248], [3.178, 8.591, -9.331], [4.94, 2.93, -9.361], [6.804, 4.855, -8.744], [0.356, 9.258, -8.704], [1.673, 1.262, -8.506], [3.326, 4.742, -8.484], [1.742, 6.03, -8.442], [4.968, 6.049, -8.459], [0.009, 8.377, -6.841], [6.76, 3.612, -6.845], [1.666, 2.374, -6.767], [3.358, 3.571, -6.781], [1.728, 7.202, -6.708], [5.082, 7.167, -6.703], [3.432, 8.392, -6.643], [5.062, 2.461, -6.733], [0.002, 0.001, -5.108], [5.091, 5.963, -5.055], [0.001, 4.789, -5.09], [5.088, 1.215, -5.122], [3.386, 0.033, -5.035], [1.689, 5.976, -5.062], [3.382, 4.801, -5.065], [1.681, 1.203, -5.071], [1.692, 2.393, -3.384], [0.0, 8.376, -3.384], [1.692, 7.18, -3.384], [0.0, 3.59, -3.384], [5.077, 2.393, -3.384], [3.384, 8.376, -3.384], [5.077, 7.18, -3.384], [3.384, 3.59, -3.384], [3.384, 4.786, -1.692], [1.692, 1.197, -1.692], [3.384, 0.0, -1.692], [1.692, 5.983, -1.692], [0.0, 4.786, -1.692], [5.077, 1.197, -1.692], [0.0, 0.0, -1.692], [5.077, 5.983, -1.692], [5.077, 7.18, 0.0], [3.384, 3.59, 0.0], [5.077, 2.393, 0.0], [3.384, 8.376, 0.0], [1.692, 7.18, 0.0], [0.0, 3.59, 0.0], [1.692, 2.393, 0.0], [0.0, 8.376, 0.0], [0.0, 0.0, 1.692], [5.077, 5.983, 1.692], [0.0, 4.786, 1.692], [5.077, 1.197, 1.692], [3.384, 0.0, 1.692], [1.692, 5.983, 1.692], [3.384, 4.786, 1.692], [1.692, 1.197, 1.692], [1.692, 2.393, 3.384], [0.0, 8.376, 3.384], [1.692, 7.18, 3.384], [0.0, 3.59, 3.384], [5.077, 2.393, 3.384], [3.384, 8.376, 3.384], [5.077, 7.18, 3.384], [3.384, 3.59, 3.384], [3.386, 4.799, 5.082], [1.693, 1.19, 5.073], [3.38, -0.011, 5.114], [1.702, 5.997, 5.08], [0.001, 4.806, 5.056], [5.063, 1.188, 5.058], [-0.006, 0.005, 5.053], [5.072, 5.999, 5.087], [5.058, 2.39, 6.712], [6.754, 3.566, 6.726], [1.698, 2.399, 6.743], [0.004, 8.376, 6.761], [1.699, 7.196, 6.783], [3.379, 3.594, 6.784], [5.063, 7.182, 6.811], [3.394, 8.398, 6.887], [0.037, 0.088, 8.337], [6.712, 4.761, 8.334], [5.18, 1.291, 8.45], [1.607, 5.915, 8.451], [1.706, 1.277, 8.496], [5.078, 5.945, 8.507], [3.326, 4.696, 8.513], [3.409, 0.072, 8.634], [0.066, 7.937, 10.123], [0.345, 3.134, 10.316], [3.041, 8.775, 10.686], [3.712, 2.096, 10.715], [3.289, 5.932, 10.746], [6.127, 0.724, 11.732], [5.184, 4.293, 11.953], [1.672, 0.479, 13.21], [1.94, 3.333, 12.9], [0.458, 5.773, 13.174], [4.707, 8.446, 13.239], [5.487, 2.29, 14.026], [3.799, 5.238, 14.276], [2.152, 7.741, 14.834], [1.477, 3.261, 16.004], [3.997, 0.197, 16.488], [6.359, 6.566, 16.208], [2.93, 6.479, 17.319], [4.739, 3.664, 17.352], [0.713, 0.024, 16.835], [0.761, 4.887, 19.12], [2.727, 2.07, 20.159], [5.236, 7.941, 19.189]]}, "structure_relaxed_in_r2scan": {"lattice_angstrom": [[6.769, 0.0, 0.0], [0.0, 9.573, 0.0], [-0.933, -4.231, 35.087]], "species": ["Gd", "Gd", "Gd", "As", "As", "Gd", "Gd", "As", "B", "B", "Gd", "Gd", "Gd", "B", "As", "Gd", "Gd", "B", "B", "As", "B", "As", "As", "As", "As", "B", "As", "B", "B", "As", "B", "B", "As", "B", "As", "B", "As", "B", "As", "B", "As", "B", "As", "B", "As", "B", "As", "B", "As", "B", "As", "B", "As", "B", "As", "B", "As", "B", "As", "B", "As", "B", "As", "B", "As", "B", "As", "B", "As", "B", "As", "B", "As", "B", "As", "B", "As", "B", "As", "B", "As", "B", "As", "B", "As", "B", "As", "B", "As", "B", "As", "B", "As", "B", "As", "B", "B", "As", "As", "As", "As", "B", "B", "Gd", "Gd", "As", "Gd", "Gd", "As", "As", "Gd", "As", "Gd", "Gd", "Gd", "Gd", "As", "Gd", "Gd", "Gd", "Gd", "Gd", "Gd", "Gd", "Gd", "Gd"], "cartesian_positions_angstrom": [[0.427, 5.94, -15.767], [2.726, 3.052, -14.839], [5.837, 8.778, -13.891], [0.646, 1.517, -13.755], [1.301, 6.971, -13.195], [6.121, 4.65, -12.76], [2.783, 9.357, -12.804], [3.778, 2.908, -12.206], [4.61, 7.077, -12.37], [4.728, 8.408, -11.521], [2.971, 5.452, -11.124], [1.209, 2.238, -11.038], [6.642, 7.117, -10.459], [0.109, 4.398, -10.422], [5.582, 0.228, -10.32], [3.051, 8.63, -9.342], [4.947, 2.956, -9.379], [6.774, 4.847, -8.705], [0.359, 9.223, -8.724], [1.617, 1.256, -8.47], [3.308, 4.715, -8.496], [1.727, 6.005, -8.448], [4.938, 6.036, -8.446], [-0.003, 8.364, -6.834], [6.751, 3.609, -6.837], [1.645, 2.379, -6.754], [3.34, 3.558, -6.781], [1.724, 7.195, -6.724], [5.078, 7.153, -6.691], [3.436, 8.382, -6.663], [5.058, 2.433, -6.737], [-0.005, -0.004, -5.107], [5.089, 5.961, -5.05], [-0.004, 4.787, -5.083], [5.083, 1.212, -5.113], [3.384, 0.034, -5.044], [1.69, 5.974, -5.072], [3.383, 4.789, -5.07], [1.676, 1.198, -5.07], [1.692, 2.393, -3.384], [0.0, 8.376, -3.384], [1.692, 7.18, -3.384], [0.0, 3.59, -3.384], [5.077, 2.393, -3.384], [3.384, 8.376, -3.384], [5.077, 7.18, -3.384], [3.384, 3.59, -3.384], [3.384, 4.786, -1.692], [1.692, 1.197, -1.692], [3.384, 0.0, -1.692], [1.692, 5.983, -1.692], [0.0, 4.786, -1.692], [5.077, 1.197, -1.692], [0.0, 0.0, -1.692], [5.077, 5.983, -1.692], [5.077, 7.18, 0.0], [3.384, 3.59, 0.0], [5.077, 2.393, 0.0], [3.384, 8.376, 0.0], [1.692, 7.18, 0.0], [0.0, 3.59, 0.0], [1.692, 2.393, 0.0], [0.0, 8.376, 0.0], [0.0, 0.0, 1.692], [5.077, 5.983, 1.692], [0.0, 4.786, 1.692], [5.077, 1.197, 1.692], [3.384, 0.0, 1.692], [1.692, 5.983, 1.692], [3.384, 4.786, 1.692], [1.692, 1.197, 1.692], [1.692, 2.393, 3.384], [0.0, 8.376, 3.384], [1.692, 7.18, 3.384], [0.0, 3.59, 3.384], [5.077, 2.393, 3.384], [3.384, 8.376, 3.384], [5.077, 7.18, 3.384], [3.384, 3.59, 3.384], [3.381, 4.794, 5.087], [1.692, 1.186, 5.07], [3.378, -0.014, 5.108], [1.701, 5.994, 5.088], [-0.002, 4.804, 5.06], [5.061, 1.184, 5.057], [-0.007, 0.001, 5.053], [5.068, 5.993, 5.09], [5.053, 2.394, 6.697], [6.748, 3.563, 6.722], [1.692, 2.4, 6.724], [0.002, 8.37, 6.753], [1.695, 7.189, 6.793], [3.37, 3.593, 6.79], [5.061, 7.174, 6.805], [3.395, 8.389, 6.883], [0.047, 0.087, 8.329], [6.705, 4.741, 8.355], [5.194, 1.288, 8.428], [1.591, 5.912, 8.476], [1.728, 1.263, 8.465], [5.078, 5.927, 8.509], [3.306, 4.642, 8.569], [3.421, 0.081, 8.612], [0.055, 7.989, 10.139], [0.375, 3.08, 10.335], [3.08, 8.815, 10.659], [3.74, 2.198, 10.67], [3.314, 5.964, 10.758], [6.102, 0.72, 11.793], [5.255, 4.338, 11.983], [1.728, 0.47, 13.205], [1.929, 3.352, 12.917], [0.519, 5.893, 13.204], [4.677, 8.445, 13.341], [5.576, 2.368, 14.076], [3.846, 5.254, 14.332], [2.234, 7.766, 14.95], [1.58, 3.282, 16.06], [3.941, 0.239, 16.554], [6.436, 6.537, 16.247], [3.014, 6.399, 17.476], [4.837, 3.677, 17.398], [0.719, 0.014, 16.839], [0.838, 4.942, 19.158], [2.79, 2.109, 20.046], [5.192, 8.06, 19.171]]}}], "notes_on_the_results": {"notes": ["in cells 1 and 2 the two interfaces together are rich in the semiconductor's anions, as the search could choose among a face's endings and add atoms; a real contact with fewer to draw on could have another barrier", "at hole barriers under 0.23 eV the Fermi level is inside r²SCAN's own valence band, whose holes may hold the barrier up", "in all of its cells the two crystals have mixed, so the interface isn't abrupt: the barrier there is that of the mixed layer found, and not of the contact's own crystal and face, and the interface energy includes the heat of that reaction, as far as this thin cell and short search let it go", "the search could add or remove atoms at the chemical potentials given, as if from a reservoir, and the interface energy includes what that gained; had the two crystals been their only source, with pure elements left over, the same cells would give −2.57 J/m², or less if those elements reacted in turn"]}, "run_times": ["structure search with the learned potential PET-MAD, 2 runs (120 to 126 atoms): 393 to 401 s each on 16 vCPUs (Intel Xeon).", "r²SCAN relaxation in our DFT code, 2 runs (120 to 126 atoms): 516 to 1,353 s each on 16 vCPUs (AMD EPYC, Intel Xeon).", "r²SCAN single point in our DFT code, 2 runs (120 to 126 atoms): 598 to 729 s each on 16 vCPUs (Intel Xeon)."]}